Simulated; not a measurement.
{"property": "formation energy and charge levels of a defect in a 2D semiconductor or insulator", "host": "monolayer ZrS₂ (1T)", "formula": "ZrS2", "defect": "O on a site of S beside a vacancy on a site of S in the same plane of atoms", "symbol": "O_S–v_S", "series": ["Atoms on a site of S, beside a vacancy on a site of S in the same plane of atoms, in monolayer ZrS₂, with what is put in changing", "Monolayers with O on the site of an anion beside a vacancy on the site of an anion in the same plane of atoms, with the host changing"], "method": "Plane-wave PAW DFT in our DFT code, on a free-standing monolayer that repeats only in its plane, with no symmetry and no vibrations. r²SCAN+rVV10 made 57 rough relaxations in a cell of 36 sites at one k-point, from different sites, remade bonds, random moves and net spins, and from the lowest neutral shapes among 120 relaxations in a learned potential. The search had no starts from the learned potential PET-MAD. In 3,051 other cases its starts gave a neutral form over 0.1 eV (4% of a typical gap) below the other first starts' in 1.0%, and such a form of another defect in 2.4%. That test covered only neutral states. r²SCAN+rVV10 relaxed the lowest few at each charge in the main cell of 108 sites at Γ, and HSE06, which has no dispersion here, relaxed the lowest few of those, and each charge's shape at the next. r²SCAN+rVV10 also tried HSE06's lowest. rev-vdW-DF2 relaxed only r²SCAN+rVV10's lowest, or failing that HSE06's. Each of these three functionals has its own lattice, which is held. Forces were brought under 0.025 eV/Å. The charges from −2 to +2 were tried. The screened hybrid is a single point on HSE06's structure. It is r²SCAN with a share of exact exchange that follows the sheet's calculated screening, from 9% at short range to 100% at long range. Spin–orbit coupling is only in the values that name it, which are single points with any moment along the normal. Each listed charge's lowest state in the main cell was tested by our DFT code's search for lower electronic states. A charged cell is corrected to a lone defect by our own form of the dielectric-slab correction (after Komsa and others, Phys. Rev. X 4, 031044), with r²SCAN+rVV10's static polarisabilities and the far atoms' potentials.", "lab_check_and_known_error": "This kind missed its lab check for levels, sites and ionisation energies, and passed it for the type of doping. The levels were measured by tunnelling in Mo and W dichalcogenides on substrates, while these sheets are free, and are themselves uncertain by 0.1 to 0.35 eV. With spin–orbit shifts added, HSE06's one-electron levels missed 21 measured depths by 0.30 eV on average (14% of the gap, against a mark of 10%), mostly by being shallower, and ordered 87% of clearly different pairs rightly. Its charge transition levels missed 12 by 0.29 eV (15%), the screened hybrid's by 0.27 (14%), and both ordered only 55% rightly. HSE06 had the measured type of doping in 24 of 26 cases, and the site, shape or spin in 10 of 14, some of them measured on thicker crystals, and two hosts' ionisation energies missed by 3% on average. Before doubtful measurements were set aside those were 25 of 29, 10 of 15 and, for three hosts, 6%. No formation energy was checked against a measurement. In r²SCAN+rVV10, and mostly in Mo and W dichalcogenides, a cell about twice as large moved formation energies and levels by 0.02 eV on average (under 1% of the mean energy or gap), though a shallow carrier's can move by 0.2. In that functional VASP repeated 49 formation energies to 0.02 eV on average (0.7% of their mean size), and 99 levels to under 0.01 eV (0.3% of the gap). In 59 cases from across this kind, a search with three times the starts found an HSE06 state that was over 0.1 eV lower (4% of a typical gap) at 10 of 195 charges, by up to 0.85 eV, though at none in a Mo or W dichalcogenide.", "definitions": "A defect counts as named while its guests stay near their sites and no other atom leaves its own by most of a bond. Other defects of the same atoms, such as swaps, weren't searched in full. Charge transition levels are thermodynamic, between the lowest shapes and spins found at each charge, and include the weakly screened energy of charging a sheet in vacuum. Of the band gaps, only the screened hybrid's and G₀W₀'s have that energy too, so a level just beyond another method's edge (a negative depth) can be inside a free sheet's gap. The screened hybrid's depths can be a few tenths of an eV too large, as its gap is mostly wider than G₀W₀'s and lacks spin–orbit coupling. A substrate or a dielectric would narrow the gap, and make donors and acceptors shallower. A carrier spreads over the cell if its mean weight on the outer half of the atoms is over 60% of that on all. A charge that is only such a carrier isn't counted, and a method that doesn't hold a charge has no value for its levels. A defect that is positive at mid-gap acts as a donor, and one that is negative as an acceptor, while a neutral one may still be a deep trap. There two charges are given where a level lies within 0.1 eV, and a neutral defect's spread carrier counts as given up. The screening length is 2π times the in-plane polarisability. One-electron levels are Kohn–Sham eigenvalues above that method's valence band, aligned by the far atoms with no charge correction. They're among the ten bands on either side of the last filled one, less those that spread over the cell. Without spin or spin–orbit coupling each holds two electrons. HSE06's solid reservoirs have r²SCAN+rVV10's cells, which are scaled to its own minimum unless they hold layers, chains or molecules. In a limit that is rich in one of the host's elements, the monolayer sets the other's, and no further compound is considered. A method in which the monolayer is unstable against its elements has no such limits. Heights count from the bent sheet, and nearest atoms are in Å from the defect's middle, with z along the normal. Moments are Hirshfeld's. A small v is a vacancy.", "notes": ["O_S–v_S(0) has another spin within 0.05 eV in HSE06, so its spin is undecided.", "At the charge -1, r²SCAN+rVV10 didn't hold a further electron at the defect.", "At the charge -2, r²SCAN+rVV10 didn't hold a further electron at the defect."], "host_values": {"lattice_constants_Å": {"HSE06": [3.678], "r²SCAN+rVV10": [3.678], "rev-vdW-DF2": [3.664]}, "bonds_in_HSE06_Å": {"Zr–S": [2.56]}, "band_gap_eV": {"HSE06": 2.05, "screened hybrid": 2.86, "r²SCAN+rVV10": 1.54, "rev-vdW-DF2": 1.14, "r²SCAN+rVV10 with spin–orbit coupling": 1.49, "G₀W₀ from r²SCAN, on HSE06's structure": 2.77}, "valence_band_from_the_vacuum_eV": {"HSE06": -7.11, "screened hybrid": -7.51, "r²SCAN+rVV10": -6.8, "rev-vdW-DF2": -6.59, "r²SCAN+rVV10 with spin–orbit coupling": -6.76}, "static_screening_length_in_r²SCAN+rVV10_Å": 122.3, "carriers_trapped_by_the_perfect_sheet": {"about": "In the same cells and methods, the sheet with no defect was searched for a pair of holes or of electrons that traps itself, from joined atoms and broken bonds, and in HSE06 for a single carrier, from a few distortions. A positive depth means that they are lower trapped than in the band, and a negative one that the state is metastable. No barrier to trapping was calculated, and none of this was checked against a measurement.", "states": [{"carriers": "two holes", "structure_in_HSE06": "Of the host's atoms, these have drawn together: S–S from 3.68 to 2.08 Å. Of the host's atoms, these have drawn apart: S–Zr from 2.56 to 3.67 Å (×2). The sheet bends by 0.3 Å across the cell.", "transition": "(+2/0)", "above_the_valence_band_eV": {"HSE06": -0.04, "screened hybrid": 0.24, "r²SCAN+rVV10": -0.44}}]}, "formation_energy_eV_per_formula_unit": {"HSE06": -5.29, "r²SCAN+rVV10": -5.19, "rev-vdW-DF2": -4.7}}, "formation_energy_when_neutral_eV": {"caution": "Some of these results are doubtful; see the notes after them.", "from O₂ gas and α-S": {"HSE06": 1.18, "r²SCAN+rVV10": 0.87, "rev-vdW-DF2": 0.31}, "on the two limits": "They are lower bounds, since a guest's own compounds with the host's elements may form first, which can raise them by several eV.", "Zr-rich, with O from O₂ gas": {"HSE06": -4.11, "r²SCAN+rVV10": -4.32, "rev-vdW-DF2": -4.39}, "S-rich, with O from O₂ gas": {"HSE06": 1.18, "r²SCAN+rVV10": 0.87, "rev-vdW-DF2": 0.31}, "notes_on_the_results": {"caution": ["A carrier spreads over the cell, so this value depends on the cell's size. In r²SCAN+rVV10 it moves by +0.26 eV from Γ to the zone's boundary."]}}, "energy_to_part_it_into_its_two_neutral_defects_eV": {"HSE06": -0.06, "r²SCAN+rVV10": -0.05, "rev-vdW-DF2": -0.05}, "charge_with_the_Fermi_level_at_mid_gap": {"HSE06": "+2", "screened hybrid": "+2", "r²SCAN+rVV10": "+2", "rev-vdW-DF2": "+2 or +1"}, "charges_stable_within_the_gap": {"HSE06": [2, 1, 0], "screened hybrid": [2, 1, 0]}, "charge_transition_levels": [{"transition": "(+2/+1)", "caution": "Some of these results are doubtful; see the notes after them.", "from_the_vacuum_eV": {"HSE06": -5.58, "screened hybrid": -5.58, "r²SCAN+rVV10": -5.75, "rev-vdW-DF2": -5.94, "r²SCAN+rVV10 with spin–orbit coupling": -5.75}, "above_the_valence_band_eV": {"HSE06": 1.53, "screened hybrid": 1.93, "r²SCAN+rVV10": 1.05, "rev-vdW-DF2": 0.65, "r²SCAN+rVV10 with spin–orbit coupling": 1.01}, "below_the_conduction_band_eV": {"HSE06": 0.53, "screened hybrid": 0.93, "r²SCAN+rVV10": 0.49, "rev-vdW-DF2": 0.49, "r²SCAN+rVV10 with spin–orbit coupling": 0.49}, "notes_on_the_results": {"caution": ["A carrier spreads over the cell, so this is a shallow, band-like level whose depth is mostly set by the cell's size, above all in the screened hybrid. In r²SCAN+rVV10 it moves by +0.08 eV from Γ to the zone's boundary."]}}, {"transition": "(+1/0)", "caution": "Some of these results are doubtful; see the notes after them.", "from_the_vacuum_eV": {"HSE06": -5.27, "screened hybrid": -5.27, "r²SCAN+rVV10": -5.44, "rev-vdW-DF2": -5.63, "r²SCAN+rVV10 with spin–orbit coupling": -5.44}, "above_the_valence_band_eV": {"HSE06": 1.83, "screened hybrid": 2.23, "r²SCAN+rVV10": 1.36, "rev-vdW-DF2": 0.96, "r²SCAN+rVV10 with spin–orbit coupling": 1.32}, "below_the_conduction_band_eV": {"HSE06": 0.22, "screened hybrid": 0.62, "r²SCAN+rVV10": 0.18, "rev-vdW-DF2": 0.18, "r²SCAN+rVV10 with spin–orbit coupling": 0.18}, "notes_on_the_results": {"caution": ["A carrier spreads over the cell, so this is a shallow, band-like level whose depth is mostly set by the cell's size, above all in the screened hybrid. In r²SCAN+rVV10 it moves by +0.08 eV from Γ to the zone's boundary."]}}], "agreement_of_the_methods": "HSE06, r²SCAN+rVV10 and rev-vdW-DF2 agree on the sign of the formation energy from the elements, and span 0.87 eV, or 74% of the largest. HSE06, screened hybrid, r²SCAN+rVV10 and rev-vdW-DF2 agree on its charge at mid-gap, though a level lies close to there. From the vacuum, the 4 functionals' (+2/+1) levels span 0.36 eV, or 18% of HSE06's gap. From the vacuum, the 4 functionals' (+1/0) levels span 0.36 eV, or 18% of HSE06's gap.", "states": [{"charge": 2, "method": "HSE06", "net_spin_μB": 0, "structure": "One O lies 0.89 Å inwards and 0.08 Å sideways from a site of S, with 3 Zr at 2.07 and 2.12 (×2) Å. A site of S is empty, and around it Zr–Zr is 4.21, 4.24 and 4.33 Å, against 3.68 Å in the perfect sheet. The two sites are 3.67 Å apart, in one plane of atoms. The sheet bends by 0.3 Å across the cell.", "Bader_charges_e": ["O -1.33"], "one_electron_levels_in_the_gap_eV": {"HSE06": [], "r²SCAN+rVV10 with spin–orbit coupling": []}, "charge_correction_eV": 1.77, "nearest_atoms": ["O 0.90 -1.62 0.26", "Zr -0.81 -0.89 -0.66", "Zr 2.65 -0.59 -0.30", "Zr 1.01 -3.68 -0.26", "S 2.88 -2.71 -1.74", "S 0.89 0.64 -1.77", "S -0.97 -2.91 -1.89", "Zr 1.20 2.84 -0.58", "Zr -3.01 2.84 -0.57", "S -2.48 -1.48 1.09", "S 2.60 1.59 1.10", "S 4.46 -1.54 1.22", "S 0.92 4.65 1.15", "S -4.43 1.68 1.15", "S -0.81 -4.65 1.26", "S -2.72 4.66 1.14", "S 2.74 -4.67 1.26", "S -2.66 0.59 -1.67", "S -0.90 3.72 -1.68"]}, {"charge": 1, "method": "HSE06", "net_spin_μB": 1, "structure": "One O lies 0.88 Å inwards and 0.08 Å sideways from a site of S, with 3 Zr at 2.07 and 2.12 (×2) Å. A site of S is empty, and around it Zr–Zr is 4.22, 4.25 and 4.34 Å, against 3.68 Å in the perfect sheet. The two sites are 3.68 Å apart, in one plane of atoms. The sheet bends by 0.3 Å across the cell.", "Bader_charges_e": ["O -1.33"], "electrons_spread_over_the_cell": 1, "one_electron_levels_in_the_gap_eV": {"HSE06": [], "r²SCAN+rVV10 with spin–orbit coupling": []}, "charge_correction_eV": 0.48, "nearest_atoms": ["O 0.90 -1.63 0.30", "Zr -0.81 -0.90 -0.61", "Zr 2.65 -0.59 -0.27", "Zr 1.01 -3.69 -0.24", "S 2.88 -2.70 -1.72", "S 0.88 0.64 -1.73", "Zr 1.20 2.85 -0.52", "Zr -3.01 2.85 -0.51", "S -0.97 -2.89 -1.87", "S -2.49 -1.49 1.12", "S 2.61 1.59 1.13", "S 4.46 -1.54 1.24", "S 0.93 4.66 1.18", "S -4.45 1.69 1.19", "S -0.82 -4.66 1.27", "S -2.73 4.68 1.18", "S 2.74 -4.67 1.28", "S -2.66 0.59 -1.62", "S -0.91 3.72 -1.63"]}, {"charge": 0, "method": "HSE06", "net_spin_μB": 0, "structure": "One O lies 0.87 Å inwards and 0.08 Å sideways from a site of S, with 3 Zr at 2.07, 2.12 and 2.14 Å. A site of S is empty, and around it Zr–Zr is 4.22, 4.26 and 4.35 Å, against 3.68 Å in the perfect sheet. The two sites are 3.68 Å apart, in one plane of atoms. The sheet bends by 0.3 Å across the cell.", "Bader_charges_e": ["O -1.33"], "electrons_spread_over_the_cell": 2, "one_electron_levels_in_the_gap_eV": {"HSE06": [], "r²SCAN+rVV10 with spin–orbit coupling": []}, "nearest_atoms": ["O 0.90 -1.63 0.32", "Zr -0.81 -0.90 -0.58", "Zr 2.65 -0.58 -0.26", "Zr 1.01 -3.69 -0.23", "S 2.88 -2.70 -1.71", "S 0.88 0.64 -1.71", "Zr -3.02 2.85 -0.49", "Zr 1.21 2.85 -0.50", "S -0.97 -2.88 -1.86", "S -2.50 -1.50 1.14", "S 4.46 -1.54 1.26", "S 2.62 1.59 1.14", "S 0.93 4.67 1.20", "S -4.46 1.69 1.20", "S -0.82 -4.66 1.27", "S -2.74 4.69 1.19", "S 2.73 -4.67 1.30", "S -2.65 0.59 -1.59", "S -0.91 3.72 -1.61"], "next_states_found": [{"higher_by_eV": {"HSE06": 0.01}, "net_spin_μB": 2, "structure": "One O lies 0.88 Å inwards and 0.08 Å sideways from a site of S, with 3 Zr at 2.07 and 2.12 (×2) Å. A site of S is empty, and around it Zr–Zr is 4.22, 4.25 and 4.34 Å, against 3.68 Å in the perfect sheet. The two sites are 3.68 Å apart, in one plane of atoms. The sheet bends by 0.3 Å across the cell."}]}], "lowest_neutral_shapes_of_the_search": [{"method": "r²SCAN+rVV10, roughly, in the small cell", "above_the_lowest_eV": 0.0, "net_spin_μB": 0, "structure": "One O lies 0.83 Å inwards and 0.12 Å sideways from a site of S, with 3 Zr at 2.09 and 2.13 (×2) Å. A site of S is empty, and around it Zr–Zr is 4.20, 4.27 and 4.30 Å, against 3.68 Å in the perfect sheet. The two sites are 3.67 Å apart, in one plane of atoms."}, {"method": "r²SCAN+rVV10, roughly, in the small cell", "above_the_lowest_eV": 0.63, "net_spin_μB": 0, "structure": "One S lies 0.05 Å beyond the sheet's outer plane of atoms, in a hollow, with 3 Zr at 2.51, 2.68 and 2.71 Å. One O lies 0.70 Å inwards and 0.30 Å sideways from a site of S, with 3 Zr at 2.04 and 2.10 (×2) Å. A site of S is empty, and around it Zr–Zr is 3.71, 4.03 and 4.25 Å, against 3.68 Å in the perfect sheet. A site of S is empty, and around it Zr–Zr is 3.70, 3.99 and 4.28 Å, against 3.68 Å in the perfect sheet. Of the host's atoms, these have drawn together: Zr–Zr from 3.68 to 3.22 Å."}], "run_times": ["r²SCAN+rVV10 single point in our DFT code (36 atoms): 11 s on 4 vCPUs (AMD EPYC).", "r²SCAN+rVV10 rough relaxations of the search, up to eight in turn, in our DFT code, 12 runs (35 atoms): 58 to 951 s each on 4 vCPUs (AMD EPYC 9755).", "relaxations with a learned potential, and not DFT (35 atoms): 8 s on one shared H100.", "r²SCAN+rVV10 single point in our DFT code, 5 runs (107 to 108 atoms): 44 to 256 s each on 16 vCPUs (AMD EPYC, AMD EPYC 9755).", "r²SCAN+rVV10 relaxation in our DFT code, 6 runs (107 atoms): 124 to 664 s each on 16 vCPUs (AMD EPYC 9755).", "HSE06 single point in our DFT code (108 atoms): 15 s on one H200.", "HSE06 relaxation in our DFT code, 4 runs (107 atoms): 13 to 20 s each on one H100.", "HSE06 search for a lower electronic state in our DFT code, 3 runs (107 atoms): 44 to 114 s each on one H100.", "r²SCAN+rVV10 search for a lower electronic state in our DFT code, 3 runs (107 atoms): 442 to 1,056 s each on 16 vCPUs (AMD EPYC 9755).", "screened hybrid single point in our DFT code (108 atoms): 37 s on one H200.", "screened hybrid single point with a search for a lower electronic state in our DFT code, 3 runs (107 atoms): 65 to 145 s each on one H100.", "rev-vdW-DF2 single point in our DFT code (108 atoms): 35 s on 16 vCPUs (AMD EPYC).", "rev-vdW-DF2 relaxation with a search for a lower electronic state in our DFT code, 3 runs (107 atoms): 158 to 346 s each on 16 vCPUs (AMD EPYC 9755).", "r²SCAN+rVV10 spin–orbit single point in our DFT code (108 atoms): 15 s on one H200.", "r²SCAN+rVV10 spin–orbit single point with a search for a lower electronic state in our DFT code, 3 runs (107 atoms): 19 to 33 s each on one H100."]}